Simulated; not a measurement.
{"formula": "KNaTe", "space_group": "Pnma", "property": "point defect", "of": {"defect": "Ba on K's site"}, "method": {"name": "HSE06 supercell at one k-point, with the atoms held where r²SCAN+rVV10 left them after a search in PBEsol, and corrected for its size", "program": "VASP 6.6.1, with our DFT code for the band gap and the permittivities, and pydefect 0.10.1 for the correction", "known_error": "Twenty donors' levels were 0.13 eV from measured ones on average, but the eight deeper than 0.1 eV were 0.3 off and the worst 1.2."}, "notes": ["Charges from +1 to −1 were calculated, in a supercell of 48 atoms whose images lie 12.5 Å apart. There, at one k-point, VASP relaxed eight defect structures with PBEsol, and then, with r²SCAN+rVV10, the best at each charge that the defect held. A relaxation stops, often at its first step in the second functional, once it is predicted to gain under 4 meV more in the first or 8 meV in the second, and that gain is counted. One that runs out of steps may have up to 50 meV left. The size correction (after Kumagai and Oba) uses a static permittivity of 7.4 to 8.1 by axis.", "A DX centre isn't ruled out, since the search has missed that deep state of charge −1 in other such donors. Only the nearest neighbours are listed, so longer bonds may be left out.", "The remaining notes are on the crystal's structure and ground state.", "The gap in r²SCAN+rVV10 is typically 20 to 30% too narrow, by our tests.", "With spin–orbit coupling a gap in r²SCAN+rVV10 is usually too narrow, so it needn't be nearer the real one than the gap without."], "caution": "Some of these results are doubtful; see the notes after them.", "structure": {"cell": {"a": 8.491, "b": 5.106, "c": 9.186}, "sites": [["K", "4c", 0.0113, 0.25, 0.1892], ["Na", "4c", 0.1473, 0.25, 0.5747], ["Te", "4c", 0.2767, 0.25, 0.8952]], "relaxed_in": "r²SCAN+rVV10", "starting_structure": "a measured one from the Crystallography Open Database"}, "values": {"host_band_gap_eV": 2.89, "stable_charges": [1, 0], "further_charges_may_be_stable": true, "transition_levels": [{"charges": "+1/0", "above_valence_band_eV": 2.84, "below_conduction_band_eV": 0.06, "kind": "shallow donor"}]}, "ground_state": {"method": "r²SCAN+rVV10", "program": "our DFT code", "energy_above_hull_meV_per_atom": 0, "magnetic_order": "none"}, "notes_on_the_results": {"notes": ["VASP then ran HSE06 on two of the defect's structures and on the perfect cell, with the atoms held. Those are the states that were stable in r²SCAN or might become so, and the hybrid hasn't tested any other charge. The valence-band top is the perfect cell's highest level, moved by r²SCAN's step from its k-point to the true top, and the gap of 2.9 eV is HSE06's by our DFT code. These values leave out spin–orbit coupling, which narrows the ground state's gap by 0.20 eV.", "As the Fermi level rises through the gap, the defect's charge goes from +1 to 0. (+1/0) is shallow: no deeper state of its electron was found, and a hydrogen-like model with a calculated band mass of 0.24 free-electron masses binds it by roughly 0.055 eV. No negative state was found to be stable in the gap.", "Counting from the valence-band top, the study from r²SCAN+rVV10's energies, in the same gap, has (+1/0) shallow, about 0.055 eV from its own band's edge by a hydrogen-like model.", "At a charge of +1, it has 6 Te at 3.49 to 4.18 Å and 6 Na at 3.70 to 4.10 Å, where K had 6 Te at 3.52 to 4.31 Å and 6 Na at 3.61 to 4.00 Å.", "In HSE06 some of the charge is in a band at a charge of 0, so that state is left out.", "These further numbers aren't settled. A state at a charge of 0 isn't counted, since some of the charge is in a band. If it is counted, then by HSE06's own states, at +1 and 0, (+1/0) lies 0.27 eV inside the conduction band. The energy of so spread an electron depends on the cell. At its one k-point, the perfect crystal's lowest empty level lies 0.61 eV above the conduction-band bottom, and the electron gains up to 0.08 eV by exchange with itself.", "A shallow level's depth isn't the hybrid's own, since the model takes its mass and permittivity from the study in r²SCAN. HSE06 often makes so wide a gap too narrow, by a few tenths of an eV or, in the widest, by over 2 eV, so levels may lie further from one edge or both than is given, and one just inside the true gap may be missed.", "The remaining notes are on the crystal's structure and ground state.", "An estimate puts this formula's other structure higher. It rests on a stored DFT result in our DFT code's r²SCAN, shifted by a fit to the scale of our DFT code's r²SCAN+rVV10. Only the shift depends on a structure that a learned potential relaxed."]}, "run_times": {"this_property": ["Our DFT code, r²SCAN single point, 2 runs (12 atoms): 6 s (24 k-points) and 15 s (90 k-points) on 4 vCPUs (Intel Xeon).", "Our DFT code, r²SCAN single point with band energies (12 atoms, 24 k-points, bands at 54 k-points): 7 s on 16 vCPUs (Intel Xeon).", "Our DFT code, r²SCAN single point with band energies, 2 runs (12 atoms, bands at 4 k-points): 9 s (24 k-points) and 12 s (54 k-points) on 4 vCPUs (Intel Xeon).", "Our DFT code, HSE06 single point (12 atoms, 45 k-points): 58 s on 16 vCPUs (Intel Xeon).", "Our DFT code, r²SCAN DFPT Γ-point phonons, permittivity and Born charges with their ground state (12 atoms, 54 k-points, 360-point k-mesh for the field's response in a reduced basis): 7.0 min on 16 vCPUs (Intel Xeon).", "pydefect, finite-size charge corrections, 9 runs: 2 to 3 s each on 4 vCPUs (AMD EPYC), summing to 22 s.", "Its runs, timed or not, include those on the perfect crystal, and the semilocal search for the defect's structures."]}}